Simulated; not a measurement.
{"formula": "Tl2SnF6", "space_group": "P-3m1", "property": "lattice thermal conductivity", "of": {"temperature_K": 600}, "method": {"name": "the phonons' Boltzmann equation with three-phonon, four-phonon and isotope scattering, and wave-like tunnelling between branches, on forces from r²SCAN", "program": "The DFT code, phono3py 4.13 and FourPhonon 1.3, with our own scripts for the force constants", "known_error": "In our tests near 300 K, some in PBEsol, crystals that were too anharmonic for this method or had imaginary modes came out at 0.3 to 4 times the measured value."}, "notes": ["The crystal is taken as perfectly ordered, and any mixing of its elements on one kind of site, as in a solid solution, would usually lower the conductivity, and greatly if their masses differ widely.", "Wavevectors q are in the reciprocal axes of the conventional cell.", "The vibrations are calculated without spin–orbit coupling, which can shift them with such heavy atoms.", "The remaining notes are on the crystal's structure and ground state.", "Without spin–orbit coupling, the gap in r²SCAN of a halide of Tl or Pb is typically about 10% too narrow.", "With spin–orbit coupling a gap in r²SCAN is usually too narrow, so it needn't be nearer the real one than the gap without."], "caution": "Some of these results are doubtful; see the notes after them.", "structure": {"cell": {"a": 6.042, "c": 4.798}, "sites": [["Tl", "2d", "1/3", "2/3", 0.3124], ["Sn", "1a", 0, 0, 0], ["F", "6i", 0.1574, 0.8426, 0.7715]], "relaxed_in": "r²SCAN", "starting_structure": "a calculated one from the Materials Project"}, "values": {"conductivity_W_per_m_K": null}, "ground_state": {"method": "r²SCAN", "program": "dft", "energy_above_hull_meV_per_atom": 0, "magnetic_order": "none"}, "notes_on_the_results": {"notes": ["The conductivity isn't settled, since at 600 K the calculated widths of its phonons are on average 52.6% of their frequencies, counting none as over 100%, and we trust this perturbation theory only up to 8%. Without four-phonon scattering, whose calculated rates are unsure once they are so high, the mean width would be 15.9%. The fitted force constants give no imaginary phonon.", "The solution itself came to 0.49 W/(m K), as a mean over directions. That and the figures below may be far off, and count as no values. In our tests, crystals that were too anharmonic mostly came out at 0.4 to 0.9 times their measured conductivities, but CuI at 4 times. The force constants were fitted to the forces in 100 randomly displaced supercells, with Born charges found by perturbation theory with r²SCAN.", "By direction, the solution came to 0.50 W/(m K) in the plane of a and b, and 0.47 along c.", "The heat capacity is 2.38 MJ/(m³ K). In displacements as large as classical thermal motion's, the cubic forces are 27% of the harmonic ones. The strongest bonds set that figure, which says little of a loosely held atom. Over all the modes, most of which carry little heat, the phonons' widths are on average 52.6% of their frequencies, and would be 15.9% without four-phonon scattering. Four-phonon collisions make 59% of the scattering of those that carry the heat.", "Half of the heat is carried by phonons below 42 cm⁻¹, and nine tenths below 260, in a spectrum that reaches 572 and whose widest gap runs from 271 to 444. Half is carried by free paths of over 0.23 nm, in modes that hold 3.1% of the heat capacity. Half is carried by phonons that are faster than 1.1 km/s, and half by those that live longer than 0.25 ps. These medians follow whichever modes still carry the heat, so more scattering can raise them.", "By frequency, in steps of 100 cm⁻¹ from zero, the shares of the heat are 64, 8, 20, 0, 1 and 6%. By branch, counted from the lowest at each wavevector, the first 6 carry 15, 14, 18, 4, 2 and 4%, and the other 21 together 44%.", "These are the 8 modes with the largest shares of the heat on this mesh of 1,053 wavevectors, each with its number of equivalent wavevectors, its frequency, speed and lifetime, and their joint share: branch 3 at q = (1/9, 0, 0), ×6, 18 cm⁻¹, 2.5 km/s, 1.2 ps, 4.7%; branch 1 at q = (1/9, 0, 0), ×6, 8 cm⁻¹, 1.2 km/s, 4.2 ps, 3.3%; branch 3 at q = (0, 1/9, 1/13), ×6, 23 cm⁻¹, 2.4 km/s, 1.0 ps, 2.7%; branch 3 at q = (0, 0, 1/13), ×2, 13 cm⁻¹, 2.4 km/s, 3.2 ps, 2.6%; branch 3 at q = (1/9, 0, 1/13), ×6, 22 cm⁻¹, 2.3 km/s, 1.1 ps, 2.6%; branch 2 at q = (1/9, 0, 0), ×6, 10 cm⁻¹, 1.3 km/s, 2.2 ps, 2.3%; branch 1 at q = (1/9, 0, 1/13), ×6, 12 cm⁻¹, 1.2 km/s, 2.7 ps, 1.9%; branch 2 at q = (0, 1/9, 1/13), ×6, 11 cm⁻¹, 1.2 km/s, 2.1 ps, 1.4%. The modes nearest Γ also stand for the longer waves that the mesh misses, so their shares, and those of the lowest frequencies, depend on the mesh. The four-phonon rates are sampled at random, so the lifetime and share of a mode that is scattered mostly that way can be far off.", "It would be 25% higher without four-phonon scattering, the same with one isotope of each element, and the same by relaxation times. Tunnelling between modes gives 89% of it, or 0.44 W/(m K), which is left out of the shares of the heat above. In grains of 100 nm, whose walls scatter every phonon, it is 0.49 W/(m K), or 100% as much. Of the heat in those grains, tunnelling aside, half is carried below 43 cm⁻¹ and nine tenths below 260, and the lowest three branches carry 46%. With the bulk crystal's tunnelling, the conductivity within such a grain is 0.50 W/(m K) along a, 0.50 along b and 0.47 along c. Tunnelling isn't calculated again for the mean values without four-phonon scattering, with one isotope of each element and in grains, but is held at 0.44 W/(m K).", "By the fitted force constants, the lowest optical mode at Γ is 36 cm⁻¹, moving the atoms mostly along c, with 100% of its kinetic energy on Tl; and the lowest mode of the waves that double the cell, at L, is 26 cm⁻¹, with 99% of its kinetic energy on Tl. Under 40 cm⁻¹ the fit can be off by tens of cm⁻¹, and can hide a weak instability.", "At 600 K its phonons are strongly damped. Heat then also shifts their frequencies, which is left out, and can change the value by a third or more.", "A separate calculation of its harmonic spectrum, by frozen waves, found no imaginary mode at its own wavevectors.", "The remaining notes are on the crystal's structure and ground state.", "Learned potentials relaxed some other structures of this formula and put them higher, and DFT didn't calculate them, so one may still be lower."]}, "run_times": {"this_property": ["Drawing of randomly displaced supercells: 1 s on 4 vCPUs (AMD EPYC).", "r²SCAN single point, 80 runs: from 7 s (27 atoms, 2×2×2 k-mesh) to 28 s (45 atoms, 6 k-points) on 4 vCPUs, summing to 22 min.", "r²SCAN single point, 24 runs (45 atoms): from 7 s to 13 s (both of those: 2×2×2 k-mesh) on 16 vCPUs (AMD EPYC), summing to 4.2 min.", "r²SCAN DFPT permittivity and Born charges with their ground state (9 atoms, 80 k-points, further k-points of its own for the field's response): 20 s on 4 vCPUs (AMD EPYC).", "phono3py and FourPhonon, phonon Boltzmann transport with three-phonon scattering and randomly sampled four-phonon processes, after a fit of force constants to given forces (9 atoms, 1,053 three-phonon q-points): 4.2 min on 16 vCPUs (AMD EPYC).", "Together these used 3.7 vCPU-hours."]}}